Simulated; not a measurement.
{"formula": "C7H14Cl2N6OS2", "space_group": "P-1", "property": "Bader charges", "method": {"name": "r²SCAN+rVV10, with Bader's analysis of the density", "program": "our DFT code", "known_error": "In our tests on over 100 crystals, our DFT code's and VASP's mean charges of an element differed by 0.01 e in the median, and by about 0.3 e at most, in perchlorates, where our DFT code's match a calculation with all the electrons."}, "notes": ["Sites are numbered by element in the order of the structure's list, and are given only where an element's atoms differ by 0.05 e or more.", "A Bader charge is not an oxidation state: in a salt it's usually smaller, and in an alloy it also counts how the atoms share the space.", "Our own script averages the atoms' charges, and gives any maximum of the density on a bond between two like atoms of a non-metal or metalloid to those atoms.", "The remaining notes are on the crystal's structure and ground state.", "In a crystal of molecules, the gap in r²SCAN+rVV10 was typically 35 to 45% narrower than by G₀W₀ in our tests."], "structure": {"cell": {"a": 6.641, "b": 8.841, "c": 12.843, "alpha": 104.01, "beta": 97.14, "gamma": 109.9}, "sites": [["C", "2i", -0.0028, 0.2976, 0.0458], ["C", "2i", 0.0449, 0.2923, 0.9446], ["C", "2i", 0.0648, 0.8606, 0.1399], ["C", "2i", 0.16, 0.8489, 0.9457], ["C", "2i", 0.2775, 0.0061, 0.3558], ["C", "2i", 0.2821, 0.4796, 0.3408], ["C", "2i", 0.3149, 0.6856, 0.7882], ["H", "2i", 0.0773, 0.4114, 0.1151], ["H", "2i", 0.1619, 0.4015, 0.931], ["H", "2i", 0.145, 0.1524, 0.4487], ["H", "2i", 0.1539, 0.5229, 0.3154], ["H", "2i", 0.1937, 0.6321, 0.6246], ["H", "2i", 0.2667, 0.3646, 0.2783], ["H", "2i", 0.2613, 0.4513, 0.4176], ["H", "2i", 0.3415, 0.5109, 0.6598], ["H", "2i", 0.4214, 0.2, 0.5004], ["H", "2i", 0.3947, 0.9421, 0.6152], ["H", "2i", 0.4496, 0.5418, 0.8539], ["H", "2i", 0.4404, 0.8796, 0.2706], ["H", "2i", 0.469, 0.7292, 0.9454], ["H", "2i", 0.4985, 0.6496, 0.2955], ["O", "2i", 0.4949, 0.6105, 0.361], ["N", "2i", 0.2021, 0.9998, 0.1253], ["N", "2i", 0.2534, 0.9927, 0.0277], ["N", "2i", 0.2807, 0.6038, 0.6838], ["N", "2i", 0.2834, 0.1277, 0.4395], ["N", "2i", 0.4071, 0.6451, 0.8687], ["N", "2i", 0.4516, 0.9758, 0.3369], ["S", "2i", 0.0117, 0.8716, 0.2727], ["S", "2i", 0.2322, 0.8577, 0.8182], ["Cl", "2i", 0.1025, 0.7548, 0.5122], ["Cl", "2i", 0.4655, 0.6772, 0.1386]], "relaxed_in": "r²SCAN+rVV10", "starting_structure": "a measured one from the Crystallography Open Database"}, "values": {"mean_charges_e": {"C": 0.55, "H": 0.36, "O": -1.18, "N": -1.11, "S": 0.26, "Cl": -0.76}, "charges_of_unlike_sites_e": {"C1": 0.02, "C2": 0.03, "C3": 0.44, "C4": 0.45, "C5": 1.26, "C6": 0.45, "C7": 1.21, "H1": 0.12, "H2": 0.12, "H3": 0.51, "H4": 0.04, "H5": 0.51, "H6": 0.02, "H7": 0.06, "H8": 0.53, "H9": 0.5, "H10": 0.5, "H11": 0.49, "H12": 0.5, "H13": 0.5, "H14": 0.59, "N1": -0.66, "N2": -0.67, "N3": -1.34, "N4": -1.33, "N5": -1.32, "N6": -1.34}, "mean_basin_volumes_Å3": {"C": 8.3, "H": 3.9, "O": 15.7, "N": 15.3, "S": 24.3, "Cl": 32.7}}, "ground_state": {"method": "r²SCAN+rVV10", "program": "our DFT code", "energy_above_hull_meV_per_atom": 212, "magnetic_order": "none"}, "notes_on_the_results": {"notes": ["The remaining notes are on the crystal's structure and ground state.", "Its volume ends 5% smaller than in the measured structure from which it began. The calculation leaves out thermal and zero-point expansion."]}, "run_times": {"this_property": ["Our DFT code, r²SCAN+rVV10 single point with Bader charges (64 atoms, 72 k-points): 47 s on 16 vCPUs (Intel Xeon)."]}}